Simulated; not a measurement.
{"formula": "Mg2ZnS3", "space_group": "Cc", "property": "lattice thermal conductivity", "of": {"temperature_K": 300}, "method": {"name": "the phonons' Boltzmann equation with three-phonon, four-phonon and isotope scattering, and wave-like tunnelling between branches, on forces from r²SCAN", "program": "The DFT code, phono3py 4.13 and FourPhonon 1.3, with our own scripts for the force constants", "known_error": "In our test of r²SCAN near 300 K on 44 crystals that are bonded in three dimensions, it lay typically 13% above single crystals' measured values and 50% above polycrystals', and one in ten was off by a factor of 2."}, "notes": ["Mg and Zn are ordered here on sites with like surroundings, over which a real sample may mix them at random. The conductivity is the ordered model's. Scattering by disorder is left out, so the disordered alloy's may be several times lower, above all where it mixes unlike masses.", "The conductivity is a mean over directions, for the perfect lattice as it is at 0 K, whether or not that survives to this temperature.", "The force constants were fitted to the forces in 142 randomly displaced supercells, with Born charges found by perturbation theory with r²SCAN.", "The strongest bonds set the cubic forces' share, which says little of a loosely held atom.", "The carriers' medians are weighted by the heat that each mode carries, and that of the free path needn't be the product of the other two. These medians follow whichever modes still carry the heat, so more scattering can raise them.", "Branches are counted from the lowest at each wavevector.", "The phonons' mesh has 810 wavevectors, and a listed mode's share of the heat is that of all its equivalent wavevectors together. The modes nearest Γ also stand for the longer waves that the mesh misses, so their shares, and those of the lowest frequencies, depend on the mesh.", "Tunnelling between branches is in the conductivity, and is left out of the shares of the heat and of the medians.", "The grains' walls are taken to scatter every phonon. The values by axis within one grain have the bulk crystal's tunnelling.", "This cell is nearly made up of copies of a smaller one, whose branches it folds together, so tunnelling's share isn't settled. In our test, on structures that a learned potential relaxed and with its forces, practically pure MgO, Si and AlN in cells of 16 to 64 atoms got 11 to 25% less conductivity than in their own cells, and up to 22% of it counted as tunnelling, against under 1%.", "An element's sites are numbered in the order in which the structure lists them.", "Wavevectors q are in the reciprocal axes of the conventional cell.", "The remaining notes are on the crystal's structure and ground state.", "The gap in r²SCAN is typically 20 to 30% too narrow, by our tests."], "values": {"conductivity_W_per_m_K": 13, "conductivity_by_axis_W_per_m_K": {"a": 14, "b": 12, "c": 14}, "principal_conductivities_W_per_m_K": [12, 13, 14], "isotopically_pure_conductivity_W_per_m_K": 13, "conductivity_in_100_nm_grains_W_per_m_K": 6.3, "conductivity_by_axis_within_one_100_nm_grain_W_per_m_K": {"a": 6.5, "b": 5.7, "c": 6.8}, "frequency_below_which_heat_is_carried_in_100_nm_grains_cm-1": {"50%": 74, "90%": 163}, "percent_of_heat_by_the_lowest_three_branches_in_100_nm_grains": 59, "lattice_thermal_diffusivity_mm2_per_s": 7.6, "isochoric_heat_capacity_MJ_per_m3_K": 1.69, "heat_carriers": {"median_free_path_nm": 110, "median_speed_km_per_s": 3.1, "median_lifetime_ps": 30, "percent_of_heat_capacity_that_carries_half_the_heat": 0.96}, "frequency_below_which_heat_is_carried_cm-1": {"50%": 53, "90%": 134}, "percent_of_heat_by_frequency_cm-1": {"0 to 40": 34, "40 to 60": 24, "60 to 80": 19, "80 to 100": 6, "100 to 120": 4, "120 to 140": 4, "140 to 160": 4, "160 to 180": 2, "over 180": 3}, "percent_of_heat_by_branch": {"1": 30, "2": 27, "3": 20, "4": 3, "5": 2, "6": 1, "7 to 36": 16}, "modes_that_carry_the_most_heat": [{"branch": 3, "at": "q = (0, 1/5, 0)", "equivalent_wavevectors": 2, "frequency_cm-1": 34, "speed_km_per_s": 6.0, "lifetime_ps": 110, "percent_of_heat": 2.3}, {"branch": 3, "at": "q = (1/9, 1/5, 0)", "equivalent_wavevectors": 4, "frequency_cm-1": 48, "speed_km_per_s": 5.8, "lifetime_ps": 56, "percent_of_heat": 1.9}, {"branch": 2, "at": "q = (1/9, 1/5, 0)", "equivalent_wavevectors": 4, "frequency_cm-1": 29, "speed_km_per_s": 3.8, "lifetime_ps": 120, "percent_of_heat": 1.8}, {"branch": 3, "at": "q = (0, 1/5, 1/9)", "equivalent_wavevectors": 4, "frequency_cm-1": 47, "speed_km_per_s": 5.7, "lifetime_ps": 54, "percent_of_heat": 1.8}, {"branch": 1, "at": "q = (0, 1/5, 1/9)", "equivalent_wavevectors": 4, "frequency_cm-1": 21, "speed_km_per_s": 3.5, "lifetime_ps": 140, "percent_of_heat": 1.7}, {"branch": 2, "at": "q = (1/9, 0, −1/9)", "equivalent_wavevectors": 2, "frequency_cm-1": 23, "speed_km_per_s": 3.5, "lifetime_ps": 240, "percent_of_heat": 1.7}, {"branch": 2, "at": "q = (0, 1/5, 1/9)", "equivalent_wavevectors": 4, "frequency_cm-1": 29, "speed_km_per_s": 3.8, "lifetime_ps": 120, "percent_of_heat": 1.6}, {"branch": 1, "at": "q = (1/9, 1/5, 0)", "equivalent_wavevectors": 4, "frequency_cm-1": 22, "speed_km_per_s": 3.5, "lifetime_ps": 140, "percent_of_heat": 1.6}], "heat_capacity_weighted_anharmonic_linewidth_percent_of_frequency": 0.87, "cubic_forces_at_classical_thermal_displacements_percent_of_harmonic": 21, "four_phonon_percent_of_heat_carrying_phonons_scattering": 8, "tunnelling_percent_of_conductivity": null}, "structure": {"cell": {"a": 6.821, "b": 11.833, "c": 6.811, "beta": 109.32}, "sites": [["Mg", "4a", 0, 0.0836, 0], ["Mg", "4a", 0.001, 0.2529, 0.5003], ["Zn", "4a", 0.0017, 0.4187, 0.0016], ["S", "4a", 0.3662, 0.4156, 0.1202], ["S", "4a", 0.3795, 0.2439, 0.6211], ["S", "4a", 0.3816, 0.0777, 0.1346]], "relaxed_in": "r²SCAN", "starting_structure": "a calculated one from the Alexandria database"}, "ground_state": {"method": "r²SCAN", "program": "dft", "energy_above_hull_meV_per_atom": 31, "magnetic_order": "none"}, "notes_on_the_results": {"notes": ["The direction of the lowest principal value lies along b.", "The conductivity would be 9% higher without four-phonon scattering, and 1% lower in the relaxation-time approximation.", "Our own correction for the longest sound waves, which phono3py's mesh samples poorly, gives 12% of the conductivity.", "Tunnelling isn't calculated again for the mean values without four-phonon scattering, with one isotope of each element and in grains, but is held at 0.22 W/(m K).", "By the fitted force constants, the lowest optical mode at Γ is 78 cm⁻¹, moving the atoms mostly along a, with 47% of its kinetic energy on Zn, 36% on S (15% on S1 and 12% on S2) and 18% on Mg; and the lowest mode of the waves that double the cell, at q = (0, 0, 1/2), is 57 cm⁻¹, moving the atoms mostly along a, with 41% of its kinetic energy on S (14% on S1 and 14% on S2), 37% on Zn and 22% on Mg (11% on Mg1 and 11% on Mg2).", "A separate calculation of its harmonic spectrum, by frozen waves, found no imaginary mode at its own wavevectors."]}, "run_times": {"this_property": ["Drawing of randomly displaced supercells: 2 s on 4 vCPUs (AMD EPYC).", "r²SCAN single point, 130 runs: from 7 s (36 atoms, 12 k-points) to 20 s (60 atoms, 12 k-points) on 16 vCPUs (AMD EPYC), summing to 27 min.", "r²SCAN single point, 16 runs (36 atoms): from 17 s (2×2×2 k-mesh) to 23 s (9 k-points) on 4 vCPUs (AMD EPYC), summing to 5.4 min.", "r²SCAN DFPT permittivity and Born charges with their ground state (12 atoms, 36 k-points, further k-points of its own for the field's response): 20 s on 16 vCPUs (AMD EPYC).", "phono3py and FourPhonon, phonon Boltzmann transport with three-phonon scattering and randomly sampled four-phonon processes, after a fit of force constants to given forces (12 atoms, 810 three-phonon q-points): 9.2 min on 16 vCPUs (Intel Xeon).", "Together these used 10 vCPU-hours."]}}